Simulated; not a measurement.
{"formula": "Rh2AsO6", "space_group": "Pnnm", "property": "band gap", "method": {"name": "HSE06, without phonons or spin–orbit coupling", "program": "The DFT code, with its own PAW data", "known_error": "We have no test on such magnets, and in our tests on 44 magnetic insulators of 3d metals HSE06 missed the measured gap by 0.7 eV on average."}, "notes": ["In our tests on eight semiconductors of Ru or Ir, HSE06's gaps were 0.3 eV wider than measured on average, and r²SCAN's were the nearer in six.", "An atomic sphere holds only a third to three quarters of a 4d or 5d ion's spin.", "The remaining notes are on the crystal's structure and ground state.", "Without a U, r²SCAN can turn an insulating oxide or halide with moments into a metal.", "r²SCAN can give a metal moments that are too large, or that the real one lacks, and can choose the wrong order."], "caution": "Some of these results are doubtful; see the notes after them.", "values": {"band_gap_eV": 0.3, "gap_type": null, "least_direct_gap_eV": null, "sizes_of_the_largest_moments_within_atomic_spheres_μB": {"Rh": 0.46, "O": 0.11}}, "structure": {"cell": {"a": 4.44, "b": 5.031, "c": 8.408}, "sites": [["Rh", "4e", 0, 0, 0.181], ["As", "2c", 0, 0.5, 0], ["O", "4g", 0.2131, 0.1849, 0], ["O", "8h", 0.2322, 0.6629, 0.1557]], "relaxed_in": "r²SCAN", "starting_structure": "a calculated one from the Alexandria database"}, "ground_state": {"method": "r²SCAN", "program": "dft", "energy_above_hull_meV_per_atom": 13, "band_gap_eV": 0.0, "magnetic_order": "ferromagnetic", "kind_of_order_is_decided_in_this_method": false}, "notes_on_the_results": {"notes": ["By itself the majority spin has a gap of 2.66 eV, and the minority spin one of 0.30.", "The band edges were sought over the whole zone, but the least direct gap wasn't.", "HSE06's state is the lowest that the DFT code found in a search among other orbitals, spin states and valences, in the ground state's cell and magnetic order.", "It lies 6.0 meV per atom below the state that HSE06 reaches without a search, which has no gap.", "Atoms of Rh whose moments are alike in size in r²SCAN, at about 0.23 μB, have from 0.10 to 0.46 μB in it.", "Its electrons have less symmetry than the structure, which wasn't relaxed in that state.", "A distortion would probably widen the gap.", "The search can miss a lower state, and doesn't try orders of the charges or orbitals that need a larger cell.", "The gap is from a k-mesh of 72 points, and changes by under 1% on one of 192.", "HSE06 can hold up moments and open a false gap in a compound of a 4d or 5d metal that is really a metal, as many ruthenates and molybdates are.", "The remaining notes are on the crystal's structure and ground state.", "Another structure of this formula, one from Alexandria in space group P4_2/mnm, lies 13 meV per atom below the crystal.", "The magnetic order is undecided, since the lowest states are too close to rank with confidence."]}, "run_times": {"this_property": ["HSE06 single point (18 atoms, 72 k-points, spin-polarised): 77 s on 16 vCPUs (Intel Xeon).", "HSE06 search for a lower state of the electrons (18 atoms, 72 k-points, spin-polarised): 16 min on 16 vCPUs (Intel Xeon).", "HSE06 single point with a search for the band edges (18 atoms, 72 k-points, spin-polarised): 82 s on 16 vCPUs (Intel Xeon).", "HSE06 single point with a search for the band edges, on a denser k-mesh (18 atoms, 192 k-points, spin-polarised): 3.7 min on 16 vCPUs (Intel Xeon).", "Together these used 6.0 vCPU-hours."]}}